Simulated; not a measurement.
{"material": "amorphous Hf₆₂Al₂₃Si₁₅ oxide", "family": "amorphous high-κ oxides", "design": {"base": "Hf", "second": "Si", "second_percent": 15, "third": "Al", "third_percent": 23, "fourth": null, "fourth_percent": 0, "nitrogen": 0}, "nominal_atomic_percent": {"Al": 7.97, "Hf": 21.49, "O": 65.34, "Si": 5.2}, "method": "One cell of this glass, which learned potentials quenched from the melt and DFT then relaxed. One cell's values scatter about the glass's. Springs kept the hot anions from pairing. So fast a quench leaves more disorder than a real glass has, and the composition may really crystallise or unmix. VASP then calculated the cells in r²SCAN+rVV10 at one k-point, without spin. A cell counts as relaxed if no force is over 0.15 eV/Å. A learned potential proposes how the ions follow a strain or a field, and directions in which it slides are pinned. That can leave one cell's modulus a fifth too high. The moduli are Voigt's averages, an upper bound. Neighbours are counted within 1.32 times the cation's usual distance to its three nearest anions, and their means are over the cations. The mean bond length averages each kind of bond's median. The formation energy is from the elements' crystals and molecules, whose runs had their own cutoff and k-meshes, with no correction. The electrons' responses are plain r²SCAN's. The spectrum is of independent electrons on a finer mesh, with the empty bands raised by HSE06's shift. Tauc's line is fitted where α is 30,000 to 200,000 per cm, and no gap is given where it ends well below the cells' lowest transitions. The index is at 633 nm, from ε∞ in a finite field, with that spectrum's dispersion.", "check_against_measurements": {"summary": "Against measurements on dense films and bulk glasses of oxides and oxynitrides, this method's mean error, and its root-mean-square error in a change, were: density 1% low and 5% (45 cases); Young's modulus 18% low and 21% (29 cases); index 1% high and 3% (34 cases); dielectric constant κ 3% low and 37% (76 cases); Tauc gap 13% low and 23% (31 cases, and 1 with no value). Over amorphous materials of all sorts, they were 1% high and 2% for 50 bond lengths, and 1% high and 13% for 53 coordination numbers. No formation energy or thermal conductivity was compared.", "properties": {"density": {"bar": "met", "least_change_taken_as_resolved": "12%"}, "Young's modulus": {"bar": "missed, with an error in a change of 21% (23% among films), against a bar of 11% and 64% for predicting no change", "least_change_taken_as_resolved": "26%"}, "refractive index": {"bar": "missed, with an error in a change of 4.1% among films, against a bar of 3.5% and 19% for predicting no change", "least_change_taken_as_resolved": "7%"}, "dielectric constant κ": {"bar": "missed, with an error in a change of 37% (45% among films), against a bar of 15% and 90% for predicting no change", "least_change_taken_as_resolved": "57%"}, "Tauc gap": {"bar": "missed, with an error in a change of 23%, against a bar of 9% and 39% for predicting no change", "least_change_taken_as_resolved": "26%"}, "mean bond length": {"bar": "missed, with an error in a change of 2.7% among films, against a bar of 2% and 22% for predicting no change", "least_change_taken_as_resolved": "4%"}, "mean coordination number": {"bar": "missed, with an error in a change of 13% (15% among films), against a bar of 10% and 69% for predicting no change", "least_change_taken_as_resolved": "17%"}}}, "atoms_in_the_cell": {"Al": 8, "Hf": 22, "O": 66, "Si": 5}, "density_g_per_cm3": 7.315, "youngs_modulus_gpa": 112.925, "mean_coordination": 5.543, "mean_bond_length_angstrom": 1.995, "formation_energy_ev_per_atom": -3.494, "static_dielectric_constant": 15.765, "refractive_index": 1.939, "tauc_gap_ev": 5.764, "bulk_modulus_gpa": 117.112, "shear_modulus_gpa": 42.158, "electronic_dielectric_constant": 3.666, "hse06_gap_between_levels_at_gamma_ev": 5.582, "failures": [], "structure_from_the_learned_potential": {"cubic_cell_side_angstrom": 10.699, "positions_angstrom": {"Al": [[7.329, 2.059, 1.628], [0.778, 9.559, 6.238], [5.387, 10.684, 2.606], [5.225, 8.328, 1.16], [6.416, 3.15, 3.792], [0.698, 1.561, 4.571], [1.349, 10.095, 8.97], [0.895, 9.138, 0.966]], "Hf": [[6.467, 5.057, 0.858], [0.924, 7.138, 3.54], [8.719, 8.809, 5.089], [9.892, 0.791, 0.061], [10.033, 3.808, 2.264], [7.828, 7.09, 8.577], [3.72, 4.618, 3.391], [5.022, 9.53, 8.752], [3.54, 7.04, 6.049], [0.721, 4.592, 5.648], [8.504, 10.403, 7.931], [2.794, 9.997, 3.68], [8.411, 5.634, 5.661], [8.211, 9.263, 1.598], [4.516, 6.233, 9.125], [2.37, 5.198, 0.679], [0.923, 6.774, 8.505], [7.284, 2.496, 9.037], [5.624, 4.261, 6.317], [5.98, 7.359, 3.757], [9.827, 6.608, 0.582], [2.281, 1.604, 1.331]], "O": [[10.178, 10.177, 9.185], [4.639, 8.722, 2.787], [1.488, 0.953, 3.066], [6.204, 9.824, 1.15], [0.842, 7.798, 10.541], [0.1, 2.388, 1.04], [4.268, 5.384, 7.251], [4.419, 5.059, 0.111], [5.396, 8.329, 5.454], [1.359, 0.013, 0.091], [1.63, 0.001, 5.197], [0.421, 4.861, 10.267], [0.139, 4.871, 7.697], [6.829, 3.062, 0.249], [6.51, 5.99, 9.683], [9.002, 3.547, 9.254], [7.443, 9.254, 3.445], [10.09, 9.938, 1.281], [4.865, 10.367, 6.973], [9.656, 6.65, 9.114], [7.273, 10.076, 5.984], [0.021, 8.518, 4.804], [6.05, 1.637, 2.699], [5.607, 4.328, 2.519], [3.055, 6.231, 2.154], [8.275, 7.909, 0.105], [7.098, 5.625, 7.212], [4.661, 6.084, 4.602], [7.105, 2.293, 5.211], [8.398, 1.642, 7.296], [1.342, 2.613, 6.091], [6.912, 4.72, 4.745], [5.447, 0.927, 9.248], [10.261, 5.889, 4.675], [3.221, 10.482, 9.147], [5.927, 3.16, 7.853], [3.35, 2.158, 10.438], [4.657, 3.376, 4.724], [9.679, 1.295, 4.933], [8.694, 7.503, 6.704], [2.127, 5.384, 4.427], [9.777, 9.898, 6.556], [1.737, 6.329, 6.687], [2.546, 8.197, 4.755], [4.641, 8.065, 10.256], [4.209, 7.87, 7.807], [0.509, 5.549, 1.973], [6.215, 6.959, 1.745], [8.578, 5.14, 1.155], [3.239, 2.131, 7.878], [8.177, 3.142, 2.755], [7.864, 7.061, 4.345], [1.286, 8.674, 7.799], [3.698, 0.339, 2.042], [9.879, 7.716, 2.287], [8.149, 0.792, 9.638], [4.881, 10.633, 4.388], [0.373, 3.31, 3.886], [7.053, 8.997, 8.533], [2.656, 3.558, 1.915], [2.536, 6.071, 9.463], [1.213, 0.454, 7.574], [9.28, 3.739, 5.906], [0.749, 2.621, 8.782], [1.74, 8.784, 2.423], [8.336, 0.696, 1.39]], "Si": [[8.622, 2.213, 5.737], [3.875, 1.349, 9.173], [10.528, 3.963, 9.019], [5.653, 9.947, 5.667], [1.659, 1.976, 7.552]]}}, "structure_relaxed_by_dft": {"cubic_cell_side_angstrom": 10.662, "positions_angstrom": {"Al": [[7.316, 2.035, 1.638], [0.797, 9.527, 6.215], [5.386, 10.615, 2.604], [5.177, 8.276, 1.156], [6.383, 3.143, 3.771], [0.675, 1.562, 4.541], [1.363, 10.051, 8.935], [0.916, 9.114, 0.95]], "Hf": [[6.439, 5.031, 0.843], [0.936, 7.108, 3.533], [8.698, 8.823, 5.053], [9.866, 0.794, 0.048], [9.997, 3.814, 2.26], [7.803, 7.069, 8.548], [3.701, 4.609, 3.369], [5.011, 9.468, 8.76], [3.537, 7.013, 6.022], [0.719, 4.582, 5.643], [8.479, 10.354, 7.902], [2.789, 9.981, 3.661], [8.374, 5.64, 5.634], [8.181, 9.216, 1.579], [4.505, 6.166, 9.062], [2.359, 5.197, 0.66], [0.917, 6.738, 8.467], [7.228, 2.442, 9.028], [5.611, 4.219, 6.284], [5.972, 7.339, 3.744], [9.788, 6.594, 0.584], [2.284, 1.61, 1.312]], "O": [[10.168, 10.139, 9.139], [4.624, 8.711, 2.785], [1.487, 0.966, 3.041], [6.163, 9.77, 1.107], [0.866, 7.746, 10.515], [0.099, 2.385, 1.045], [4.226, 5.342, 7.184], [4.403, 5.031, 0.113], [5.372, 8.303, 5.437], [1.367, 0.024, 0.085], [1.609, 0.018, 5.16], [0.417, 4.825, 10.261], [0.142, 4.829, 7.686], [6.814, 3.04, 0.268], [6.491, 5.957, 9.646], [8.98, 3.471, 9.268], [7.37, 9.264, 3.427], [10.059, 9.877, 1.234], [4.83, 10.325, 6.982], [9.624, 6.598, 9.089], [7.245, 10.054, 5.978], [0.029, 8.491, 4.787], [6.038, 1.615, 2.708], [5.584, 4.312, 2.508], [3.063, 6.235, 2.136], [8.238, 7.879, 0.066], [7.052, 5.614, 7.178], [4.643, 6.07, 4.568], [7.031, 2.33, 5.242], [8.351, 1.634, 7.281], [1.323, 2.605, 6.068], [6.884, 4.732, 4.703], [5.47, 0.935, 9.208], [10.219, 5.863, 4.65], [3.229, 10.461, 9.139], [5.873, 3.2, 7.893], [3.37, 2.185, 10.393], [4.617, 3.357, 4.695], [9.608, 1.294, 4.897], [8.674, 7.5, 6.69], [2.121, 5.389, 4.414], [9.763, 9.884, 6.522], [1.712, 6.303, 6.651], [2.539, 8.188, 4.747], [4.587, 7.993, 10.223], [4.225, 7.82, 7.782], [0.508, 5.562, 1.975], [6.194, 6.932, 1.736], [8.545, 5.123, 1.157], [3.246, 2.133, 7.832], [8.15, 3.125, 2.768], [7.853, 7.079, 4.332], [1.311, 8.631, 7.767], [3.697, 0.351, 2.023], [9.783, 7.701, 2.293], [8.119, 0.745, 9.616], [4.85, 10.61, 4.389], [0.379, 3.304, 3.87], [7.016, 8.962, 8.503], [2.641, 3.562, 1.9], [2.528, 6.007, 9.392], [1.243, 0.431, 7.531], [9.235, 3.736, 5.893], [0.761, 2.581, 8.77], [1.723, 8.757, 2.42], [8.323, 0.682, 1.394]], "Si": [[8.569, 2.218, 5.728], [3.895, 1.364, 9.13], [10.493, 3.92, 9.013], [5.619, 9.924, 5.668], [1.665, 1.96, 7.52]]}}, "run_times": ["melt and quench on the learned potential PET-MAD-S 1.6 (with VASP's single points, to correct its pressure), 6 runs (98 to 104 atoms): 6,242 to 7,111 s each on 4 vCPUs (AMD EPYC).", "r²SCAN+rVV10 relaxation in VASP, 6 runs (98 to 104 atoms): 229 to 484 s each on 16 vCPUs (AMD EPYC, Intel Xeon).", "r²SCAN response to a field in VASP, 4 runs (98 to 101 atoms): 1,042 to 3,286 s each on 16 vCPUs (AMD EPYC).", "r²SCAN+rVV10 force constants in VASP, 4 runs (98 to 101 atoms): 578 to 1,061 s each on 16 vCPUs (AMD EPYC).", "r²SCAN+rVV10 elastic constants in VASP, 6 runs (98 to 104 atoms): 750 to 2,169 s each on 16 vCPUs (AMD EPYC).", "HSE06 levels in VASP, 4 runs (98 to 101 atoms): 135 to 528 s each on 16 vCPUs (AMD EPYC, Intel Xeon).", "r²SCAN optical spectrum in VASP, 4 runs (98 to 101 atoms): 451 to 690 s each on 16 vCPUs (AMD EPYC, Intel Xeon)."]}